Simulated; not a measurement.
{"formula": "Ag2SnGeS4", "space_group": "Ama2", "property": "electric field gradients and quadrupole couplings", "method": {"name": "r²SCAN", "program": "dft", "known_error": "In our tests on 74 crystals, 83 quadrupole couplings of various elements lay typically 10% from the measured ones, and within 25% four times in five, though small ones can be far off."}, "notes": ["The gradients are for atoms at rest. Vzz is the tensor's principal value of largest size. A coupling is the size of eQVzz/h, for the isotope's tabulated quadrupole moment Q (Stone, IAEA, INDC(NDS)-0833, 2021). A site's number counts its element's sites in the structure's order.", "Spin–orbit coupling is left out, which can move the gradients at and beside Sn. In our tests it moved some heavy elements' by next to nothing, and Bi's in Bi₂Se₃ by over half.", "The remaining notes are on the crystal's structure and ground state.", "r²SCAN puts Cu's and Ag's filled d levels too high, so such a compound's gap is typically 0.6 to 1.1 eV too narrow, and can close."], "values": {"sites": {"Ag": {"Vzz_1e21_V_per_m2": 13.7, "asymmetry": 0.79}, "Sn": {"Vzz_1e21_V_per_m2": 5.65, "asymmetry": 0.57}, "Ge": {"Vzz_1e21_V_per_m2": -3.11, "asymmetry": 0.71, "isotope": "73Ge", "quadrupole_coupling_size_MHz": 14.8, "highest_NQR_line_MHz": 2.36}, "S1": {"Vzz_1e21_V_per_m2": 13.3, "asymmetry": 0.64, "Vzz_axis": "towards a neighbouring Ge", "isotope": "33S", "quadrupole_coupling_size_MHz": 22.3, "highest_NQR_line_MHz": 11.9}, "S2": {"Vzz_1e21_V_per_m2": 11.5, "asymmetry": 0.03, "Vzz_axis": "towards a neighbouring Ge", "isotope": "33S", "quadrupole_coupling_size_MHz": 19.3, "highest_NQR_line_MHz": 9.63}, "S3": {"Vzz_1e21_V_per_m2": 10.5, "asymmetry": 0.18, "Vzz_axis": "towards a neighbouring Ge", "isotope": "33S", "quadrupole_coupling_size_MHz": 17.7, "highest_NQR_line_MHz": 8.9}}}, "structure": {"cell": {"a": 10.062, "b": 10.316, "c": 7.076}, "sites": [["Ag", "8c", 0.0923, 0.1215, 0], ["Sn", "4a", 0, 0, 0.4885], ["Ge", "4b", 0.25, 0.3051, 0.4172], ["S", "4b", 0.25, 0.1204, 0.5774], ["S", "4b", 0.25, 0.4626, 0.6288], ["S", "8c", 0.0644, 0.312, 0.2408]], "relaxed_in": "r²SCAN", "starting_structure": "a calculated one from the Open Quantum Materials Database"}, "ground_state": {"method": "r²SCAN", "program": "dft", "energy_above_hull_meV_per_atom": 15, "magnetic_order": "none"}, "notes_on_the_results": {"notes": ["By Löwdin's projections, S1's p orbital along the axis of Vzz holds 1.31 electrons, and the two across it 1.67 each on average; S2's p orbital along the axis of Vzz holds 1.32 electrons, and the two across it 1.69 each on average; S3's p orbital along the axis of Vzz holds 1.33 electrons, and the two across it 1.68 each on average. These counts move charge from anions to cations, so they compare only between sites with like neighbours, and to about 0.03 electron. In our tests such counts followed large changes of a gradient, but not always those of about 10%."]}, "run_times": {"this_property": ["r²SCAN single point with electric field gradients (16 atoms, 108 k-points): 29 s on 4 vCPUs (AMD EPYC).", "r²SCAN single point (16 atoms, 108 k-points): 47 s on 4 vCPUs (AMD EPYC).", "Together these used 5.1 vCPU-minutes."]}}